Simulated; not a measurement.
{"formula": "Cs2Pm2PaSe6", "space_group": "C2/m", "property": "magnetic ground state among collinear orders", "method": {"name": "r²SCAN+rVV10", "program": "our DFT code", "known_error": "On compounds of Ce, Yb and the actinides in our tests, it told rightly whether a magnet has a net moment or is an antiferromagnet in 29 of 41, and gave moments to 30 of 43 that have no magnetic order. Its competing phases and elements may have used any of our builds. Put on one zero, their energies agreed within 0.13 meV per atom in nine of ten, but about one magnetic run in fifty ended in another state."}, "notes": ["The moments are spins alone, and a site's is that within a sphere whose radius is about 0.4 of its atom's shortest bond.", "The values with spin–orbit coupling rest on a further run, with no atom moved and the spins started along c. All the others leave it out. That run, and the one without it on the same k-points, are VASP's in r²SCAN, since our DFT code can't add it with our PAW files that hold 4f electrons in the core. VASP's hold them there too.", "Few compounds of Pa have been made, so a missing competing phase is likelier than usual.", "Pm is calculated as trivalent, with its 4f electrons held in the core, so their moment and levels are left out. Its PAW file is pslibrary's, regenerated with an added f projector that was set by agreement with VASP.", "A partly filled 5f shell has several states in r²SCAN, and a calculation can end in one that is up to 0.1 eV per atom above the lowest, with another gap and another ranking of the magnetic orders.", "The moments on protactinium are the spins alone, without the orbital moment, which opposes the spin and is usually as large or larger. The real moments on protactinium, and their order, may be quite different, or they may vanish.", "r²SCAN puts the filled 5f levels of protactinium too high and the empty ones too low, so the real gap may be much wider than r²SCAN's.", "The ground state's values with spin–orbit coupling are our DFT code's without it, plus the changes that VASP finds in r²SCAN, since our DFT code can't add it with our PAW files that hold 4f electrons in the core."], "caution": "Some of these results are doubtful; see the notes after them.", "structure": {"cell": {"a": 7.368, "b": 12.738, "c": 8.836, "beta": 106.46}, "sites": [["Cs", "4g", 0, 0.1693, 0], ["Pm", "4h", 0, 0.3335, 0.5], ["Pa", "2c", 0, 0, 0.5], ["Se", "4i", 0.2617, 0, 0.3132], ["Se", "8j", 0.2264, 0.1628, 0.6871]], "relaxed_in": "r²SCAN+rVV10", "starting_structure": "a calculated one from the Alexandria database"}, "values": {"magnetic_order_without_4f_moments": "ferromagnetic", "kind_of_order_is_decided_in_this_method": false, "net_moment_without_4f_moments_μB_per_formula_unit": 1.0, "magnetisation_without_4f_moments_T": 0.029, "site_moments_without_4f_moments_μB": {"Pa": 0.96}, "with_spin_orbit": {"sizes_of_spin_moments_without_4f_moments_μB": {"Pa": 0.93}, "net_spin_moment_without_4f_moments_μB_per_formula_unit": 0.95}, "without_it_on_the_same_k_points": {"sizes_of_spin_moments_without_4f_moments_μB": {"Pa": 0.97}, "net_spin_moment_without_4f_moments_μB_per_formula_unit": 1.0}, "list_of_orders": [{"order": "parallel spins", "energy_meV_per_magnetic_atom": 0}, {"order": "spins opposed in none of the Pa–Pa pairs at 7.36 Å and all at 8.84 Å", "energy_meV_per_magnetic_atom": 0.0}, {"order": "spins opposed in 2/3 of the Pa–Pa pairs at 7.36 Å and none at 8.84 Å", "energy_meV_per_magnetic_atom": 1.8}, {"order": "spins opposed in 2/3 of the Pa–Pa pairs at 7.36 Å and all at 8.84 Å", "energy_meV_per_magnetic_atom": 1.9}]}, "ground_state": {"method": "r²SCAN+rVV10", "program": "our DFT code", "energy_above_hull_meV_per_atom": 0}, "notes_on_the_results": {"notes": ["By their coarse meshes of k-points, the list's energies can be several meV off.", "The magnetic order is undecided, since the lowest states are too close to rank with confidence. One of them has opposed spins and no net moment, and the values are for another.", "This is the lowest state found from seven collinear starts. The list's distances and energies, per Pa, are from rougher runs with fewer k-points, on the structure relaxed from parallel spins. With the full k-points, and relaxed only where that promised a gain, the best other state lies within 0.1 meV per Pa of it. In the rougher runs, an opposed order at +2.1 meV per Pa has a gap in r²SCAN+rVV10 that is 0.05 eV wider than parallel spins'. The list leaves out the state without moments, which lies at +446."]}}